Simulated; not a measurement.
{"formula": "WMo11", "space_group": "Immm", "property": "optical response and colour of a metal", "method": {"name": "r²SCAN", "program": "dft", "known_error": "In our tests on 21 metals, its reflectance near 633 nm missed the measured one by 4 percentage points in the median, but by 19 to 28 in copper, TiN and AuAl₂, and in an earlier test by 38 in VN."}, "notes": ["The spectrum is that of independent particles, without local fields or spin–orbit coupling. The free electrons' damping isn't calculated, but taken as 0.1 eV. The transitions between bands are smeared by 0.1 eV, and their lifetimes, which would smooth peaks and dips, are left out.", "A reflectance is a flat surface's at normal incidence, and the colour is that of its mirror reflection in daylight. They and ε are means over polarisations. The film is free-standing and has that mean ε, and the sunlight is AM1.5G. The sphere is far smaller than the wavelength, and a value for a range is a mean over photon energy.", "The lowest plasmon is taken as the first energy at which ε₁ rises through zero with an ε₂ under 2, or under 5 if that zero is sharp. The strongest peak of energy loss can lie far higher. Over 8 eV ε₁ often grazes zero, so the plasmon can be many eV wide, and another zero could have counted. Its energy hasn't been tested against measurement."], "values": {"unscreened_plasma_energy_of_free_electrons_eV": 7.81, "least_unscreened_plasma_energy_over_polarisations_eV": 7.68, "polarisation_of_plasmon_and_onset": "none, as they are those of the mean ε", "lowest_plasmon_eV": 11.11, "interband_onset_eV": null, "reflectance_percent": {"450 nm": 60, "550 nm": 59, "633 nm": 59, "650 nm": 59}, "permittivity_at_633_nm": {"ε1": 3.5, "ε2": 31}, "interband_ε2": {"0.5 eV": 18, "0.75 eV": 20, "1 eV": 21, "1.25 eV": 19, "1.5 eV": 21, "2 eV": 30, "3 eV": 25, "5 eV": 22}, "colour_CIELAB": {"L*": 81, "a*": 0, "b*": -1, "C*": 1}, "sunlight_absorbed_by_an_opaque_piece_percent": 34, "daylight_through_a_10_nm_film_percent": 13, "width_of_hyperbolic_range_eV": 0.0, "absorption_of_a_small_sphere_in_water_um2_per_um3": {"400 to 700 nm": 8.9, "700 to 1350 nm": 4.7}, "mean_interband_ε2_from_800_to_2500_nm": 19}, "structure": {"cell": {"a": 4.458, "b": 6.3, "c": 13.375}, "sites": [["W", "2a", 0, 0, 0], ["Mo", "2d", 0.5, 0, 0.5], ["Mo", "4h", 0, 0.2497, 0.5], ["Mo", "4i", 0, 0, 0.3331], ["Mo", "4j", 0.5, 0, 0.1664], ["Mo", "8l", 0, 0.2501, 0.1667]], "relaxed_in": "r²SCAN", "starting_structure": "a guess, made by putting other elements into another crystal's structure, and relaxing or resizing it with learned potentials"}, "ground_state": {"method": "r²SCAN", "program": "dft", "energy_above_hull_meV_per_atom": 1, "magnetic_order": "none"}, "notes_on_the_results": {"notes": ["The free electrons' plasma energy is 7.81 eV (7.9 along a, 7.9 along b and 7.7 along c). The mean ε₁ first rises through zero at 1.50 eV, but with an ε₂ of 23 that is too damped to count as a plasmon. The lowest zero that is sharp, or has little loss, is the plasmon at 11.11 eV.", "Up to 8 eV, the mean ε₂ of the transitions between bands has local peaks of 32 at 2.5 eV and 30 at 4.6 eV. It is already over 1 at 0.3 eV, the lowest energy that is looked at, so no onset is given. A clear window, in which it stays under 1 just above the plasmon, is looked for only where the plasmon lies under 5 eV.", "Between 0.5 and 5 eV, a small sphere of it in water absorbs with its most prominent peak at 1.44 eV, where its cross-section for each volume is 6.9 μm² per μm³ and ε is −3.1 + 22i. By 5 eV that cross-section has risen further, to 18. The sphere's plasmon needs ε₁ near −3.5 and a small ε₂."]}, "run_times": {"this_property": ["r²SCAN single point with independent-particle optics (12 atoms, 320 k-points, 160-point k-mesh for the optics, 203 bands, k·p interpolation between the k-points): 6.9 min on 4 vCPUs (AMD EPYC)."]}}